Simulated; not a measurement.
{"formula": "Ta6VPd", "space_group": "I4/mmm", "property": "orbital make-up of the electronic states", "method": {"name": "r²SCAN, with Löwdin's projections of the states", "program": "our DFT code", "known_error": "In our tests on 61 crystals, our DFT code and VASP agreed within 0.05 eV on a centre and 1 point on a share nine times in ten, but another choice of orbitals often changes a share by 10 to 60% of itself, and typically moves a centre by 0.1 eV, or by 0.3 for an early metal's d and 0.7 for a metal's p."}, "notes": ["Our DFT code projects the states on free atoms' orbitals, made orthogonal by Löwdin's method, and our own script averages over energy, so counts and shares are approximate.", "A shell's centre is the mean energy of the middle 80% of its filled states, over all its element's atoms, and its marks are the means around their 10% and 90% points. Its count includes its share of the bonds, so a formally empty shell has one too.", "Energies are from the Fermi level, and states are counted down to −12 eV, or −17 for Ta 5d and V 3d. A shell may have gaps between its marks, so its centre is a mean and needn't be a level. Weight in a distant band can pull a mark far out, and the centre too.", "Densities of states are of both spins, and are converged to about 5%, except beside narrow peaks and in dips. Those at the Fermi level are averaged over about 0.1 eV, so beside a steep edge they take in its tail.", "The rest of the states lies in shells that aren't named, such as most elements' outer s, or in no orbital, as between the atoms. Most metals' empty p shells aren't projected on, so their neighbours' counts and shares take in part of that weight.", "These states are calculated without spin–orbit coupling, which would split Ta 5d."], "caution": "The crystal's structure or ground state is in some doubt; see the notes after the results.", "structure": {"cell": {"a": 4.584, "c": 12.991}, "sites": [["Ta", "4e", 0, 0, 0.2453], ["Ta", "8g", 0, 0.5, 0.1227], ["V", "2a", 0, 0, 0], ["Pd", "2b", 0, 0, 0.5]], "relaxed_in": "r²SCAN", "starting_structure": "a calculated one from the Alexandria database"}, "values": {"filled_shells": {"Ta 5d": {"electrons_per_atom": 4.0, "centre_eV": -2.05, "lower_mark_eV": -4.4, "upper_mark_eV": -0.5}, "V 3d": {"electrons_per_atom": 4.0, "centre_eV": -1.21, "lower_mark_eV": -3.4, "upper_mark_eV": -0.3}, "Pd 4d": {"electrons_per_atom": 9.0, "centre_eV": -4.34, "lower_mark_eV": -5.1, "upper_mark_eV": -2.3}}, "states_at_the_fermi_level_per_eV_per_atom": 0.74, "mean_states_per_eV_per_atom_in_ranges_from_the_fermi_level": {"−1.5 to 0 eV": 1.22, "−0.3 to 0 eV": 0.79, "0 to 0.3 eV": 0.75, "0 to 1.5 eV": 0.7}, "shares_at_the_fermi_level_percent": {"Ta 5d": 59, "V 3d": 21, "Pd 4d": 4, "the rest": 17}, "states_at_the_fermi_level_per_eV_per_atom_of_its_element": {"Ta 5d": 0.58, "V 3d": 1.23, "Pd 4d": 0.22}}, "ground_state": {"method": "r²SCAN", "program": "our DFT code", "energy_above_hull_meV_per_atom": 71, "magnetic_order": "antiferromagnetic"}, "notes_on_the_results": {"notes": ["Within 1.5 eV of the Fermi level the density of states, per eV and atom and averaged over about 0.1 eV, is highest (1.48) at the lower end of that range. Within 1.5 eV of the Fermi level it is lowest (0.25) at +1.10 eV.", "The remaining notes are on the crystal's structure and ground state.", "Only some starts reach its moments, and DFT often gives such a metal moments that the real one lacks, so this one's may not be real."]}, "run_times": {"this_property": ["Our DFT code, r²SCAN single point with density of states (16 atoms, 6×6×6 k-mesh, 1,440-point k-mesh for the density of states, spin-polarised): 83 s on 16 vCPUs (AMD EPYC)."]}}